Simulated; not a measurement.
{"formula": "Sr3PdIrO6", "space_group": "C2/c", "property": "refractive index and optical absorption", "method": {"name": "r²SCAN by independent particles, moved to HSE06's gap, without excitons, local fields, phonons or spin–orbit coupling", "program": "dft", "known_error": "We have no test on magnets, and in our tests on 54 other crystals with direct gaps over 1.2 eV, it missed the refractive index measured below the gap by 3% on average."}, "notes": ["Spin–orbit coupling, which is left out, may change the gap and this spectrum.", "The onsets share the error of HSE06's gap. In our one test on a magnet of a 4d or 5d metal HSE06's gap was about 2 eV wider than the measured one, and in 44 magnetic insulators of 3d metals it missed by 0.7 eV on average.", "Coordinates of k are in the reciprocal axes of the conventional cell.", "The remaining notes are on the crystal's structure and ground state.", "The ground state's two gaps alone don't show whether spin–orbit coupling has inverted the bands.", "The magnetic orders were compared without spin–orbit coupling, which is strong on Ir, and can change which is lowest.", "r²SCAN can choose the wrong magnetic order, or give one to a crystal that really has none."], "caution": "Some of these results are doubtful; see the notes after them.", "structure": {"cell": {"a": 9.442, "b": 9.793, "c": 6.757, "beta": 90.35}, "sites": [["Sr", "4e", 0, 0.5978, 0.25], ["Sr", "8f", 0.1843, 0.0763, 0.6249], ["Pd", "4e", 0, 0.1804, 0.25], ["Ir", "4c", 0.25, 0.25, 0], ["O", "8f", 0.0564, 0.1652, 0.9584], ["O", "8f", 0.153, 0.4269, 0.0658], ["O", "8f", 0.2163, 0.1801, 0.2812]], "relaxed_in": "r²SCAN", "starting_structure": "a guess, made by putting other elements into another crystal's structure, and relaxing or resizing it with learned potentials"}, "values": {"refractive_index_at_long_wavelengths": 2.25, "electronic_permittivity": 5.07, "refractive_index_at_589_nm": 2.33, "refractive_index_at_589_nm_by_polarisation": {"along b": 2.09, "at 40° from c": 2.26, "at 39° from a": 2.63}, "birefringence_at_long_wavelengths": 0.231, "birefringence_at_589_nm": 0.546, "abbe_number": null, "onset_of_direct_absorption_at_1_per_μm_eV": 1.64, "onset_above_band_gap_eV": 0.06, "onset_of_direct_absorption_at_10_per_μm_eV": 2.43, "direct_absorption_at_589_nm_per_μm": 9.1, "efficiency_of_an_ideal_solar_cell_0.5_μm_thick_by_direct_absorption_percent": 28.4}, "ground_state": {"method": "r²SCAN", "program": "dft", "energy_above_hull_meV_per_atom": 7, "magnetic_order": "antiferromagnetic"}, "notes_on_the_results": {"notes": ["Every transition is moved up by 1.27 eV, which makes the least direct gap 1.58 eV, as in HSE06. That is also its band gap.", "The transition across r²SCAN's least direct gap, at the zone-boundary point k = (0, 1, 0), is forbidden or nearly so: its Kane energy 2|p|²/m is under 0.01 eV. No transition at that point up to 3.0 eV higher has a mean Kane energy of 1 eV.", "Some polarisation reaches 1 per μm at 1.62 eV, and at 1.74 eV all of them do, a spread of 0.12 eV. The first polarisation lies along a and the last along c, 87° apart.", "Up to 9 eV, the mean ε₂, smoothed, has peaks of 1.5 at 2.4 eV, 1.8 at 3.0 eV, 2.2 at 4.2 eV and 6.3 at 7.8 eV.", "Light of 589 nm lies above the direct gap, so the index there is the real part of a complex one, which we haven't tested and which can change fast with the wavelength. The mean index doesn't rise from 656 nm to 486, where it is 2.36 and 2.26, so it has no Abbe number.", "Sunlight (AM1.5G) offers 26.2 mA/cm² above the band gap of 1.58 eV, of which a film 500 nm thick on a mirror, with no reflection at its front, absorbs 24.1. With only the radiative loss of a perfect absorber with that gap, a film's efficiency would be 28.4%. That is as uncertain as the absorption near the edge.", "The shift exceeds the gap that it corrects, so the strength of the absorption near the edge is uncertain. Where that absorption is strong, the index is uncertain too, even at long wavelengths. In a magnet one shift for all transitions is crude, and those within an ion's own shell, which colour many such crystals, are missing. If p, d or f levels of Ir form a band edge, spin–orbit coupling mixes them, which can brighten a weak or forbidden transition, though not one that parity forbids, and can shrink the spread between polarisations.", "HSE06 can hold up moments and open a false gap in a compound of a 4d or 5d metal that is really a metal, as many ruthenates and molybdates are.", "The remaining notes are on the crystal's structure and ground state.", "Without a U, the gap in r²SCAN of a compound with moments on an open d shell can be several times too narrow."]}, "run_times": {"this_property": ["HSE06 single point with band energies (22 atoms, 3×3×3 k-mesh, bands at 5 k-points, spin-polarised): 66 s on 16 vCPUs (AMD EPYC).", "r²SCAN single point with independent-particle optics, 2 runs (22 atoms, 128 k-points, spin-polarised): 1.9 min (1 k-point for the optics, 76 empty bands) and 26 min (117 empty bands) on 16 vCPUs (AMD EPYC).", "Together these used 7.8 vCPU-hours."]}}